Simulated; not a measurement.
{"formula": "Bi3ScS6", "space_group": "P2_1/m", "property": "Seebeck coefficient against doping and temperature", "of": {"carriers": "holes"}, "method": {"name": "Boltzmann equation at a constant relaxation time, on HSE06's bands with spin–orbit coupling, as our own script fitted them to its levels and r²SCAN's", "program": "The DFT code and BoltzTraP2 26.3.1", "known_error": "In our tests on 16 doped crystals with gaps under 1 eV in r²SCAN, it missed 66 measured coefficients by 20 μV/K in the median, and nine in ten by under 70. Our checks add no k-points between the lines that a note describes, so a value can occasionally be off by several times what they show, above all where many bands cross near an edge, as in a supercell."}, "notes": ["Each mass is that of one parabolic band with as many holes and the same conductivity or Seebeck coefficient. Those are of the holes alone, and count the undoped crystal's own among them.", "The values without an axis are for grains of all orientations side by side. In so low a symmetry the axes are the conductivity's principal ones, which are found anew at each doping and temperature.", "While one sign of carrier conducts, the coefficient depends on how the relaxation time changes with energy, and not on its length. The second set of values has scattering in proportion to the density of states, which in doped crystals missed measurements by more, nearly always falling short, and sometimes had the wrong sign.", "The highest power factor is sought among the dopings of 10¹⁷ to 10²¹ per cm³ that give the coefficient the carriers' own sign, and leave the Fermi level within 0.5 eV of the gap.", "Doping only moves the Fermi level in the static crystal's bands, which is crude at 10²¹ per cm³. Phonon drag and polarons are left out, and whether the crystal can be so doped or so heated isn't calculated.", "The remaining notes are on the crystal's structure and ground state.", "Without spin–orbit coupling, the gap in r²SCAN+rVV10 of a compound of Pb, Bi or Po can be far wider than the real one, as it is in PbTe and Bi₂Te₃.", "With spin–orbit coupling a gap in r²SCAN+rVV10 is usually too narrow, so it needn't be nearer the real one than the gap without."], "caution": "Some of these results are doubtful; see the notes after them.", "structure": {"cell": {"a": 11.272, "b": 3.857, "c": 11.419, "beta": 103.52}, "sites": [["Bi", "2e", 0.088, 0.25, 0.1649], ["Bi", "2e", 0.3464, 0.25, 0.9143], ["Bi", "2e", 0.8039, 0.25, 0.5087], ["Sc", "2e", 0.4669, 0.25, 0.3221], ["S", "2e", 0.0372, 0.25, 0.3814], ["S", "2e", 0.0751, 0.25, 0.8961], ["S", "2e", 0.4037, 0.25, 0.5437], ["S", "2e", 0.5658, 0.25, 0.8749], ["S", "2e", 0.6855, 0.25, 0.2462], ["S", "2e", 0.7151, 0.25, 0.7014]], "relaxed_in": "r²SCAN+rVV10", "starting_structure": "a calculated one from the Alexandria database"}, "values": {"net_doping_per_cm3": [1e+18, 1e+19, 1e+20, 1e+21], "seebeck_coefficient_microvolt_per_K": {"300 K": [507, 311, 134, 46], "600 K": [604, 407, 218, 88], "900 K": [594, 470, 278, 121]}, "seebeck_coefficient_with_scattering_by_density_of_states_microvolt_per_K": {"300 K": [453, 258, 84, -4], "600 K": [539, 342, 152, 42], "900 K": [488, 401, 210, 77]}, "seebeck_coefficient_by_axis_microvolt_per_K": {"best conducting": {"300 K": [495, 299, 119, 71], "600 K": [631, 434, 248, 116], "900 K": [657, 505, 312, 144]}, "second": {"300 K": [513, 317, 144, 20], "600 K": [575, 377, 185, 57], "900 K": [545, 430, 237, 95]}, "third": {"300 K": [521, 325, 146, 14], "600 K": [606, 408, 214, 48], "900 K": [548, 456, 262, 85]}}, "conductivity_over_relaxation_time_1e18_per_ohm_m_s": {"300 K": [0.024, 0.23, 2.2, 11], "600 K": [0.019, 0.18, 1.7, 11], "900 K": [0.016, 0.15, 1.4, 11]}, "conductivity_over_relaxation_time_by_axis_1e18_per_ohm_m_s": {"best conducting": {"300 K": [0.03, 0.29, 2.5, 18], "600 K": [0.021, 0.21, 2.0, 18], "900 K": [0.021, 0.2, 1.9, 18]}, "second": {"300 K": [0.024, 0.24, 2.2, 8.4], "600 K": [0.02, 0.2, 1.7, 7.9], "900 K": [0.015, 0.14, 1.2, 7.2]}, "third": {"300 K": [0.017, 0.17, 1.7, 7.1], "600 K": [0.014, 0.14, 1.4, 7.0], "900 K": [0.013, 0.11, 1.1, 6.6]}}, "undoped_seebeck_coefficient_microvolt_per_K": {"600 K": -257, "900 K": -172}, "undoped_seebeck_coefficient_with_scattering_by_density_of_states_microvolt_per_K": {"600 K": -477, "900 K": -324}, "undoped_seebeck_coefficient_by_axis_microvolt_per_K": {"best conducting": {"600 K": -585, "900 K": -427}, "second": {"600 K": 23, "900 K": 48}, "third": {"600 K": 94, "900 K": 74}}, "undoped_conductivity_over_relaxation_time_1e18_per_ohm_m_s": {"600 K": 0.00013, "900 K": 0.0069}, "undoped_conductivity_over_relaxation_time_by_axis_1e18_per_ohm_m_s": {"best conducting": {"600 K": 0.00019, "900 K": 0.0098}, "second": {"600 K": 0.00011, "900 K": 0.0067}, "third": {"600 K": 8.7e-05, "900 K": 0.0042}}, "undoped_carriers_of_each_sign_per_cm3": {"600 K": 2600000000000000.0, "900 K": 1.7e+17}, "fermi_level_below_the_valence_band_top_eV": {"300 K": [-0.09, -0.03, 0.05, 0.23], "600 K": [-0.24, -0.12, 0.01, 0.21], "900 K": [-0.42, -0.24, -0.05, 0.19]}, "conductivity_mass_in_electron_masses": {"300 K": [1.2, 1.2, 1.3, 2.5], "600 K": [1.5, 1.5, 1.6, 2.5], "900 K": [1.9, 1.9, 2.0, 2.6]}, "seebeck_mass_in_electron_masses": {"300 K": [1.1, 1.1, 1.1, 1.5], "600 K": [1.2, 1.2, 1.2, 1.5], "900 K": [1.3, 1.3, 1.3, 1.5]}, "highest_power_factor_over_relaxation_time_1e10_W_per_m_K2_s": {"300 K": 3.9, "600 K": 9.0, "900 K": 16}, "doping_at_that_power_factor_per_cm3": {"300 K": 8e+19, "600 K": 3e+20, "900 K": 7e+20}, "seebeck_coefficient_at_that_power_factor_microvolt_per_K": {"300 K": 147, "600 K": 152, "900 K": 140}, "gap_of_these_bands_eV": 1.07}, "ground_state": {"method": "r²SCAN+rVV10", "program": "dft", "energy_above_hull_meV_per_atom": 84, "magnetic_order": "none"}, "notes_on_the_results": {"notes": ["The bands are r²SCAN's, corrected by a fit to HSE06's own levels at 36 k-points. Near the edges the fit misses a point that is left out of it by about 5 meV, on average.", "The bands have a gap of 1.07 eV, against a gap of 0.77 eV in r²SCAN with spin–orbit coupling.", "Within 0.3 eV of their top, the valence bands have maxima at the zone-boundary point k = (0.5, 0, 0) (one valley) and at a point near k = (0.5, 0.11, 0) (2 valleys, 0.22 eV lower). Here k is in the reciprocal axes of the conventional cell. Valleys with a barrier of under 15 meV between them count as one. Where two bands cross, the interpolation can make the crossing look like a valley.", "The sums count the calculated bands' states within 1.2 eV of the band edges, with BoltzTraP2's limit on the Fermi function's argument (fd._FD_XMAX) set to 60. For the second set, our script finds the mean squared velocity at each energy in bins of 0.005 meV, on up to eight randomly shifted k-meshes.", "BoltzTraP2 interpolated the bands from 514 k-points that symmetry leaves distinct, and misses further points near the edges by about 1 meV. The crystal's lattice planes lie up to 11.1 Å apart, so each k-point near a band edge was put on a line of 12 across the zone, at right angles to those planes. As a check, the sums were repeated with lines of half as many, and with a Fourier series that is smoother from one line to the next, each time with other random shifts. That changes the given tables of Seebeck coefficients and conductivities by 2% or less, with a coefficient's size taken as at least 86 μV/K and at most 500.", "The undoped crystal's own electrons and holes change the coefficient by 10 μV/K or more up to 10¹⁸ per cm³ at 900 K, and the second set's often at heavier doping and lower temperature too. Those values hang on the gap, and on giving electrons and holes the same relaxation time.", "The undoped values hang on the gap, and the coefficient above all on the assumption that electrons and holes have the same relaxation time. At 600 K they hold only for a perfect crystal, since a real one's defects can outnumber so few carriers. At 300 K so few carriers cross the gap that they aren't given."]}, "run_times": {"this_property": ["r²SCAN single point (20 atoms, 20 k-points): 15 s on 4 vCPUs (AMD EPYC).", "r²SCAN single point (20 atoms, 90 k-points): 12 s on 16 vCPUs (AMD EPYC).", "r²SCAN single point with band energies, 2 runs (20 atoms, 20 k-points): 16 s (bands at 33 k-points) and 17 s (bands at 73 k-points) on 16 vCPUs.", "r²SCAN+SOC single point with band energies, 6 runs (20 atoms, 20 k-points): from 14 s (bands at 9 k-points) to 1.8 min (bands at 58 k-points) on 16 vCPUs, summing to 6.8 min.", "Gaussian-process model of a hybrid's correction to the bands, 3 runs: 1 to 2 s each on 4 vCPUs (AMD EPYC), summing to 4 s.", "HSE06+SOC single point with band energies, 5 runs (20 atoms, 15 k-points, bands at 6 k-points, light settings): 1.9 to 2.8 min each on 32 vCPUs (Intel Xeon), summing to 12 min.", "r²SCAN+SOC single point with band energies, 5 runs (20 atoms, 20 k-points): from 79 s to 3.1 min (both of those: bands at 70 k-points) on 16 vCPUs (Intel Xeon), summing to 12 min.", "BoltzTraP2, band interpolation and Boltzmann transport, 3 runs (20 atoms, 12 bands): from 7 s (415 irreducible k-points) to 8 s (514 irreducible k-points) on 4 vCPUs (AMD EPYC), summing to 22 s.", "BoltzTraP2, band interpolation and search for valleys (20 atoms, 12 bands, 173 irreducible k-points): 2 s on 4 vCPUs (AMD EPYC).", "Together these used 11 vCPU-hours."]}}